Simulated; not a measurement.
{"formula": "Rb3In(IO3)6", "space_group": "P-1", "property": "orbital make-up of the electronic states", "method": {"name": "r²SCAN, with Löwdin's projections of the states", "program": "our DFT code", "known_error": "In our tests on 61 crystals, our DFT code and VASP agreed within 0.05 eV on a centre and 1 point on a share nine times in ten, but another choice of orbitals often changes a share by 10 to 60% of itself, and typically moves a centre by 0.1 eV, or by 0.3 for an early metal's d and 0.7 for a metal's p."}, "notes": ["Our DFT code projects the states on free atoms' orbitals, made orthogonal by Löwdin's method, and our own script averages over energy, so counts and shares are approximate.", "A shell's centre is the mean energy of the middle 80% of its filled states, over all its element's atoms, and its marks are the means around their 10% and 90% points. Its count includes its share of the bonds, so a formally empty shell has one too.", "What a shell has below the lowest energy that is counted, as in the 2s bands of N, O and F, is left out, so its count can be short.", "Energies are from the valence-band top, and states are counted down to −12 eV, or −17 for Rb 4p and In 5s. A shell may have gaps between its marks, so its centre is a mean and needn't be a level. Weight in a distant band can pull a mark far out, and the centre too.", "The shares of the highest filled and the lowest empty state are means over any states that are degenerate with them. Those within 0.3 eV can differ, since a flatter band nearby can outweigh that state.", "The rest of the states lies in shells that aren't named, such as most elements' outer s, or in no orbital, as between the atoms. Most metals' empty p shells aren't projected on, so their neighbours' counts and shares take in part of that weight.", "These states are calculated without spin–orbit coupling, which would split I 5p, In 5p and Rb 4p.", "The remaining notes are on the crystal's structure and ground state.", "The gap in r²SCAN is typically 20 to 30% too narrow, by our tests."], "values": {"filled_shells": {"Rb 4p": {"electrons_per_atom": 6.0, "centre_eV": -8.57, "lower_mark_eV": -8.8, "upper_mark_eV": -8.4}, "In 5s": {"electrons_per_atom": 0.5, "centre_eV": -5.75, "lower_mark_eV": -9.6, "upper_mark_eV": -2.6}, "In 5p": {"electrons_per_atom": 0.8, "centre_eV": -4.22, "lower_mark_eV": -8.5, "upper_mark_eV": -1.6}, "I 5p": {"electrons_per_atom": 2.2, "centre_eV": -5.09, "lower_mark_eV": -7.3, "upper_mark_eV": -2.4}, "O 2p": {"electrons_per_atom": 5.0, "centre_eV": -2.36, "lower_mark_eV": -5.7, "upper_mark_eV": -0.8}}, "shares_within_0.3_eV_of_the_valence_band_top_percent": {"O 2p": 77, "I 5p": 9, "the rest": 14}, "shares_within_0.3_eV_of_the_conduction_band_bottom_percent": {"I 5p": 45, "O 2p": 23, "In 5s": 12, "In 5p": 1, "the rest": 18}, "shares_of_the_highest_filled_state_percent": {"O 2p": 76, "I 5p": 9, "the rest": 16}, "shares_of_the_lowest_empty_state_percent": {"I 5p": 50, "O 2p": 21, "In 5s": 9, "In 5p": 2, "the rest": 18}}, "structure": {"cell": {"a": 7.091, "b": 7.096, "c": 10.756, "alpha": 88.06, "beta": 71.72, "gamma": 72.76}, "sites": [["Rb", "1a", 0, 0, 0], ["Rb", "2i", 0.1657, 0.0216, 0.6031], ["In", "1e", 0.5, 0.5, 0], ["I", "2i", 0.032, 0.5247, 0.8105], ["I", "2i", 0.4102, 0.4499, 0.3633], ["I", "2i", 0.4413, 0.9627, 0.1901], ["O", "2i", 0.0408, 0.5515, 0.3214], ["O", "2i", 0.0758, 0.2093, 0.1847], ["O", "2i", 0.1686, 0.5401, 0.0504], ["O", "2i", 0.2923, 0.1505, 0.8134], ["O", "2i", 0.3048, 0.8471, 0.3265], ["O", "2i", 0.3389, 0.5668, 0.6151], ["O", "2i", 0.4062, 0.2007, 0.3987], ["O", "2i", 0.4283, 0.8163, 0.0548], ["O", "2i", 0.4732, 0.6026, 0.8157]], "relaxed_in": "r²SCAN", "starting_structure": "a calculated one from the Materials Project"}, "ground_state": {"method": "r²SCAN", "program": "our DFT code", "energy_above_hull_meV_per_atom": 0, "magnetic_order": "none"}, "notes_on_the_results": {"notes": ["The highest energy at which Rb 4p holds most of the states is −8.43 eV, and the next band begins 1.50 eV above that."]}, "run_times": {"this_property": ["Our DFT code, r²SCAN single point with density of states (28 atoms, 48 k-points, 432-point k-mesh for the density of states): 2.1 min on 16 vCPUs (AMD EPYC)."]}}